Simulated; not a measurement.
{"formula": "CuFeS2", "space_group": "I-42d", "property": "sound speeds, the Debye temperature, and rough estimates of the thermal conductivity", "method": {"name": "Christoffel's equation for sound, starting from the crystal as relaxed in r²SCAN", "program": "dft", "run_in": "r²SCAN", "by_quantity": ["Debye temperature, longitudinal speed of sound, transverse speed of sound: r²SCAN, from the elastic constants"], "in_general": "The elastic constants, from strained cells in the ground state's own method, give the speeds and the Debye temperature. Cahill's model gives the conductivity of a glass, and Slack's formula a rough one for the crystal, with no scattering calculated and the anharmonicity guessed from Poisson's ratio. In our test on 51 measured crystals, with r²SCAN's elastic constants, Slack's was typically off by a factor of 2.6, either way. The ground state's own program gives the stresses. Our own scripts fit the elastic constants to them, and apply the published formulas."}, "structure": {"cell": {"a": 5.262, "c": 10.398}, "sites": [["Cu", "4a", 0, 0, 0], ["Fe", "4b", 0, 0, 0.5], ["S", "8d", 0.2548, 0.25, 0.125]], "relaxed_in": "r²SCAN", "starting_structure": "a measured one from the Crystallography Open Database"}, "values": {"longitudinal_sound_speed_of_a_polycrystal_in_km/s": 5.31, "shear_sound_speed_of_a_polycrystal_in_km/s": 2.52, "Debye_mean_of_the_sound_speeds_in_km/s": 2.82, "highest_sound_speed_in_any_direction_in_km/s": 5.54, "lowest_sound_speed_in_any_direction_in_km/s": 2.06, "acoustic_impedance_of_a_polycrystal_in_MRayl": 22.5, "Debye_temperature_from_the_elastic_constants_in_K": 321, "least_lattice_thermal_conductivity_at_300_K_by_Cahill's_model_in_W/(m_K)": 0.76, "lattice_thermal_conductivity_at_300_K_by_Slack's_formula_in_W/(m_K)": 2.1}, "notes_on_the_results": {"notes": ["Sound, from the elastic constants by the DFT code's r²SCAN: in a polycrystal 5.31 km/s lengthwise and 2.52 in shear, from a bulk modulus of 83.5 GPa, a shear modulus of 26.9 GPa and a density of 4.23 g/cm³. Its acoustic impedance is 22.5 MRayl.", "The three waves' speeds in km/s are 5.09, 2.88 and 2.87 along a; 4.98, 2.87 and 2.87 along c. Over all directions they range from 2.06 to 5.54.", "Debye temperature: 321 K, from a mean speed of 2.82 km/s, which is over the single crystal's directions and weights the slowest waves most.", "Cahill's model gives 0.76 W/(m K) at 300 K for the conductivity that its lattice would have as a glass, which is roughly the least that it could have.", "Slack's formula gives 2.1 W/(m K) at 300 K, for 8 atoms in the primitive cell and a Grüneisen parameter of 2.17, which is only guessed from Poisson's ratio, 0.35. No scattering of phonons was calculated."]}, "run_times": {"this_calculation": ["r²SCAN relaxation in a fixed cell for the elastic constants, 5 runs (8 atoms, 400 k-points, spin-polarised): from 24 s (1 step) to 2.5 min (4 steps) on 16 vCPUs (AMD EPYC), summing to 8.1 min."]}}